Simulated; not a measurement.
{"formula": "AuIn2", "space_group": "Fm-3m", "property": "surface energy and work function", "of": {"face": "(1 0 0)", "termination": "half a plane of Au, with 2 In at 1.64 Å beneath it as cut"}, "method": {"name": "r²SCAN on a slab", "program": "dft", "known_error": "In our r²SCAN tests, work functions were 0.2 eV too low on average and up to 0.7 (37 faces of 16 crystals), and five elements' mean surface energies within 21% of measurement; compounds' are untested."}, "notes": ["The surface stress is rough: in our test on one face of a metal, it went from 0.8 to 1.9 N/m with the mesh and the thickness.", "The cut leaves half of one plane on each side, and a face that ends in a whole plane can have very different values.", "The cut breaks 18.5 Au–In (2.85 Å) and 9.3 In–In (3.29 Å) bonds per nm², for the two new faces together.", "The slab is bare and stoichiometric. A learned potential (PET-OMat) chose its cut and starting positions, from which r²SCAN relaxed it. A reconstruction may have been missed, and no other thickness was tried.", "The values leave out spin–orbit coupling."], "structure": {"cell": {"a": 6.571}, "sites": [["Au", "4a", 0, 0, 0], ["In", "8c", 0.25, 0.25, 0.25]], "relaxed_in": "r²SCAN", "starting_structure": "a measured one from the Crystallography Open Database", "slab": {"atoms": 30, "thickness_A": 16.4, "surface_cell": {"a": 6.57, "b": 6.57, "gamma": 90.0}}}, "values": {"surface_energy_J_per_m2": 0.75, "work_function_eV": 4.35, "tensile_surface_stress_averaged_over_directions_N_per_m": -0.3, "outer_atoms_move_out_from_slab_middle_A": {"Au": -0.63}}, "ground_state": {"method": "r²SCAN", "program": "dft", "energy_above_hull_meV_per_atom": 0, "magnetic_order": "none"}, "run_times": {"this_property": ["The learned potential PET-OMat, first guess at the structure, which DFT may not use (3 atoms): 8 s on 4 vCPUs (AMD EPYC).", "The learned potential PET-OMat, screening and relaxations of candidate slabs, 3 runs (at most 112 atoms): from 28 s (1 face) to 87 s (8 faces) on 16 vCPUs (Intel Xeon), summing to 2.4 min.", "r²SCAN relaxation in a fixed cell, 4 runs (cell with vacuum): from 26 s (12 atoms, 64 k-points, 4 steps) to 6.6 min (42 atoms, 24 k-points, 3 steps) on 16 vCPUs (AMD EPYC), summing to 14 min.", "r²SCAN single point, 4 runs: from 34 s (3 atoms, 2,592 k-points) to 66 s (3 atoms, 3,024 k-points) on 4 vCPUs, summing to 3.1 min.", "r²SCAN single point, 4 runs: from 55 s (21 atoms, 108 k-points, cell with vacuum) to 3.3 min (42 atoms, 60 k-points, cell with vacuum) on 16 vCPUs, summing to 7.0 min.", "Together these used 6.6 vCPU-hours.", "These runs were for 4 cuts of its faces together."]}}